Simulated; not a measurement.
{"formula": "RaSi2O2N2", "space_group": "Pbcn", "property": "electric field gradients and quadrupole couplings", "method": {"name": "r²SCAN", "program": "dft", "known_error": "In our tests on 74 crystals, 83 quadrupole couplings of various elements lay typically 10% from the measured ones, and within 25% four times in five, though small ones can be far off."}, "notes": ["The gradients are for atoms at rest. Vzz is the tensor's principal value of largest size. A coupling is the size of eQVzz/h, for the isotope's tabulated quadrupole moment Q (Stone, IAEA, INDC(NDS)-0833, 2021).", "We haven't compared a gradient at Ra with measurement, so the known error doesn't cover it.", "The values leave out spin–orbit coupling.", "The remaining notes are on the crystal's structure and ground state.", "Nearly all the compounds of Ra from which the hull is built are copies of like elements' compounds, so a missing competing phase is likelier than usual.", "The gap in r²SCAN is typically 20 to 30% too narrow, by our tests."], "structure": {"cell": {"a": 14.582, "b": 5.412, "c": 4.886}, "sites": [["Ra", "4c", 0, 0.2444, 0.25], ["Si", "8d", 0.2016, 0.3415, 0.7014], ["O", "8d", 0.0953, 0.2713, 0.7508], ["N", "8d", 0.2238, 0.3706, 0.3504]], "relaxed_in": "r²SCAN", "starting_structure": "a guess, made by putting other elements into another crystal's structure, with its cell estimated from like compounds, by learned potentials and a fit to DFT's volumes"}, "values": {"sites": {"Ra": {"Vzz_1e21_V_per_m2": 25.9, "asymmetry": 0.49}, "Si": {"Vzz_1e21_V_per_m2": -1.95, "asymmetry": 0.5}, "O": {"Vzz_1e21_V_per_m2": 3.33, "asymmetry": 0.36, "isotope": "17O", "quadrupole_coupling_size_MHz": 2.06, "highest_NQR_line_MHz": 0.604}, "N": {"Vzz_1e21_V_per_m2": -3.85, "asymmetry": 0.08, "Vzz_axis": "at 83° to its shortest bond (to Si)", "isotope": "14N", "quadrupole_coupling_size_MHz": 1.9, "highest_NQR_line_MHz": 1.47}}}, "ground_state": {"method": "r²SCAN", "program": "dft", "energy_above_hull_meV_per_atom": 0, "magnetic_order": "none"}, "notes_on_the_results": {"notes": ["Among the atoms of N, Vzz lies along 4 different directions.", "By Löwdin's projections, N's p orbital along the axis of Vzz holds 1.68 electrons, and the two across it 1.47 each on average. These counts move charge from anions to cations, so they compare only between sites with like neighbours, and to about 0.03 electron. In our tests such counts followed large changes of a gradient, but not always those of about 10%."]}, "run_times": {"this_property": ["r²SCAN single point with electric field gradients (28 atoms, 100 k-points): 13 s on 16 vCPUs (Intel Xeon).", "r²SCAN single point (28 atoms, 100 k-points): 10 s on 16 vCPUs (AMD EPYC).", "Together these used 6.1 vCPU-minutes."]}}